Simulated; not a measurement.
{"formula": "MgSnSb2", "space_group": "I-42d", "property": "Mössbauer parameters", "of": {"nucleus": "119Sn"}, "method": {"name": "r²SCAN+rVV10", "program": "dft", "known_error": "In our tests its isomer shifts missed 27 measured ones by 0.12 mm/s on average, and its splittings were typically a quarter off, and too large for tin(II)."}, "notes": ["The parameters are for atoms at rest. The splitting has the sign of eQVzz, for the excited nucleus's tabulated quadrupole moment Q of −132 mb (Stone, IAEA, INDC(NDS)-0833, 2021).", "The isomer shift is against CaSnO₃ or SnO₂, from the density at the nucleus by a straight line that is fitted to measured shifts. How well it ranks similar crystals hasn't been tested.", "Spin–orbit coupling is left out, which can move the gradients at and beside Sn and Sb. In our tests it moved some heavy elements' by next to nothing, and Bi's in Bi₂Se₃ by over half.", "The remaining notes are on the crystal's structure and ground state.", "Without spin–orbit coupling, a narrow gap in r²SCAN+rVV10 of a compound of Sb, Te, Hg or Tl can be too wide as well as too narrow.", "With spin–orbit coupling a gap in r²SCAN+rVV10 is usually too narrow, so it needn't be nearer the real one than the gap without."], "structure": {"cell": {"a": 6.538, "c": 12.846}, "sites": [["Mg", "4a", 0, 0, 0], ["Sn", "4b", 0, 0, 0.5], ["Sb", "8d", 0.249, 0.25, 0.125]], "relaxed_in": "r²SCAN+rVV10", "starting_structure": "a calculated one, made by putting other elements into a structure from the Materials Project or the Crystallography Open Database and relaxing it with the learned potential PET-OMat"}, "values": {"sites": {"Sn": {"isomer_shift_mm_per_s": 1.92, "quadrupole_splitting_mm_per_s": -0.05, "Vzz_1e21_V_per_m2": 0.56, "asymmetry": 0, "Vzz_axis": "along c"}}}, "ground_state": {"method": "r²SCAN+rVV10", "program": "dft", "energy_above_hull_meV_per_atom": 23, "magnetic_order": "none"}, "notes_on_the_results": {"notes": ["By Löwdin's projections, Sn's valence shell holds 1.38 s and 2.41 p electrons, of which the p orbital along the axis of Vzz holds 0.80 electrons, and the two across it 0.80 each on average. These counts move charge from anions to cations, so they compare only between sites with like neighbours, and to about 0.03 electron. So small an imbalance says little about the gradient. In a few test crystals an s electron was worth about +3.6 mm/s of shift, and a p electron −0.4."]}, "run_times": {"this_property": ["r²SCAN+rVV10 single point with electric field gradients (8 atoms, 147 k-points): 26 s on 4 vCPUs (AMD EPYC).", "r²SCAN+rVV10 single point (8 atoms, 147 k-points): 17 s on 4 vCPUs (AMD EPYC).", "Together these used 2.9 vCPU-minutes."]}}